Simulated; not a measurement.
{"formula": "Ba3La3Cu6O14", "space_group": "Fmm2", "property": "electric field gradients and quadrupole couplings", "method": {"name": "r²SCAN", "program": "dft", "known_error": "In our tests on 74 crystals, none a known magnet or with a U, 83 quadrupole couplings lay typically 10% from the measured ones, but small ones can be far off, and in four salts with nearly degenerate d orbitals Fe's Mössbauer splittings were mostly 1.6 to 3 times too large."}, "notes": ["The gradients are for atoms at rest. Vzz is the tensor's principal value of largest size. A coupling is the size of eQVzz/h, for the isotope's tabulated quadrupole moment Q (Stone, IAEA, INDC(NDS)-0833, 2021). A site's number counts its element's sites in the structure's order.", "The gradients are those of the magnetic state, whose order, uneven filling of the orbitals or slight distortion can give a site a gradient or an asymmetry that the structure's symmetry forbids. Where it makes a site's atoms differ, the largest is given. An NQR line leaves out the hyperfine field of that order, which would split it.", "The remaining notes are on the crystal's structure and ground state.", "r²SCAN binds monovalent Cu in oxides too weakly against divalent Cu and the metal, by about 0.1 eV for each Cu atom in our test against measurement. So it makes Cu₂O unstable against CuO and Cu, though the real one is stable.", "Without a U, r²SCAN can turn an insulating oxide or halide with moments into a metal.", "r²SCAN can give a metal moments that are too large, or that the real one lacks, and can choose the wrong order."], "caution": "Some of these results are doubtful; see the notes after them.", "values": {"sites": {"Ba1": {"Vzz_1e21_V_per_m2": 14.6, "asymmetry": 0.31, "isotope": "137Ba", "quadrupole_coupling_size_MHz": 83.2, "highest_NQR_line_MHz": 42.3}, "Ba2": {"Vzz_1e21_V_per_m2": 13.0, "asymmetry": 0.89, "isotope": "137Ba", "quadrupole_coupling_size_MHz": 74.2, "highest_NQR_line_MHz": 41.7}, "Ba3": {"Vzz_1e21_V_per_m2": -6.9, "asymmetry": 0.4, "isotope": "137Ba", "quadrupole_coupling_size_MHz": 39.4, "highest_NQR_line_MHz": 20.2}, "La1": {"Vzz_1e21_V_per_m2": -11.5, "asymmetry": 0.49, "isotope": "139La", "quadrupole_coupling_size_MHz": 57.5, "highest_NQR_line_MHz": 12.0}, "La2": {"Vzz_1e21_V_per_m2": 9.31, "asymmetry": 0.48, "isotope": "139La", "quadrupole_coupling_size_MHz": 46.4, "highest_NQR_line_MHz": 9.71}, "La3": {"Vzz_1e21_V_per_m2": -13.3, "asymmetry": 0.19, "isotope": "139La", "quadrupole_coupling_size_MHz": 66.3, "highest_NQR_line_MHz": 14.2}, "Cu1": {"Vzz_1e21_V_per_m2": 5.87, "asymmetry": 0.03, "Vzz_axis": "towards a neighbouring O", "isotope": "63Cu", "quadrupole_coupling_size_MHz": 31.2, "highest_NQR_line_MHz": 15.6}, "Cu2": {"Vzz_1e21_V_per_m2": -8.11, "asymmetry": 0.06, "Vzz_axis": "along c (towards a neighbouring O)", "isotope": "63Cu", "quadrupole_coupling_size_MHz": 43.2, "highest_NQR_line_MHz": 21.6}, "Cu3": {"Vzz_1e21_V_per_m2": -7.63, "asymmetry": 0.09, "Vzz_axis": "along c", "isotope": "63Cu", "quadrupole_coupling_size_MHz": 40.6, "highest_NQR_line_MHz": 20.3}, "O1": {"Vzz_1e21_V_per_m2": 11.8, "asymmetry": 0.33, "isotope": "17O", "quadrupole_coupling_size_MHz": 7.28, "highest_NQR_line_MHz": 2.14}, "O2": {"Vzz_1e21_V_per_m2": 9.92, "asymmetry": 0.64, "isotope": "17O", "quadrupole_coupling_size_MHz": 6.14, "highest_NQR_line_MHz": 1.72}, "O3": {"Vzz_1e21_V_per_m2": 10.6, "asymmetry": 0.37, "isotope": "17O", "quadrupole_coupling_size_MHz": 6.58, "highest_NQR_line_MHz": 1.92}, "O4": {"Vzz_1e21_V_per_m2": 10.8, "asymmetry": 0.39, "isotope": "17O", "quadrupole_coupling_size_MHz": 6.69, "highest_NQR_line_MHz": 1.95}, "O5": {"Vzz_1e21_V_per_m2": 15.7, "asymmetry": 0.44, "isotope": "17O", "quadrupole_coupling_size_MHz": 9.73, "highest_NQR_line_MHz": 2.82}, "O6": {"Vzz_1e21_V_per_m2": 10.8, "asymmetry": 0.33, "isotope": "17O", "quadrupole_coupling_size_MHz": 6.69, "highest_NQR_line_MHz": 1.97}, "O7": {"Vzz_1e21_V_per_m2": 11.1, "asymmetry": 0.34, "isotope": "17O", "quadrupole_coupling_size_MHz": 6.88, "highest_NQR_line_MHz": 2.02}}}, "structure": {"cell": {"a": 7.709, "b": 7.852, "c": 23.353}, "sites": [["Ba", "4a", 0, 0, 0], ["Ba", "4a", 0, 0, 0.1808], ["Ba", "4a", 0, 0, 0.5019], ["La", "4a", 0, 0, 0.3403], ["La", "4a", 0, 0, 0.6819], ["La", "4a", 0, 0, 0.8406], ["Cu", "8b", 0.25, 0.25, 0.0927], ["Cu", "8b", 0.25, 0.25, 0.2637], ["Cu", "8b", 0.25, 0.25, 0.4169], ["O", "8b", 0.25, 0.25, 0.014], ["O", "8b", 0.25, 0.25, 0.1717], ["O", "8c", 0, 0.2419, 0.7687], ["O", "8c", 0, 0.2487, 0.4058], ["O", "8d", 0.2158, 0, 0.5987], ["O", "8d", 0.249, 0, 0.7706], ["O", "8d", 0.2506, 0, 0.407]], "relaxed_in": "r²SCAN", "starting_structure": "a calculated one from the Materials Project"}, "ground_state": {"method": "r²SCAN", "program": "dft", "energy_above_hull_meV_per_atom": 12, "magnetic_order": "antiferromagnetic"}, "notes_on_the_results": {"notes": ["By Löwdin's projections, Cu1's d orbitals hold 9.30 electrons, and dxy + dx²−y² − (dxz + dyz)/2 − dz² is +0.18, with z along the axis of Vzz; Cu2's d orbitals hold 9.31 electrons, and dxy + dx²−y² − (dxz + dyz)/2 − dz² is −0.44, with z along the axis of Vzz; Cu3's d orbitals hold 9.32 electrons, and dxy + dx²−y² − (dxz + dyz)/2 − dz² is −0.45, with z along the axis of Vzz. These counts move charge from anions to cations, so they compare only between sites with like neighbours, and to about 0.03 electron. A positive imbalance makes Vzz more positive, but uneven p orbitals, which aren't counted, often outweigh it.", "At Ba1, Ba2, Ba3, La1, La2, La3, O1, O2, O3, O4, O5, O6 and O7, a coarser mesh of k-points may change the gradient by up to a quarter, or by 0.04 × 10²¹ V/m² where it is small.", "Where the asymmetry is near 1, Vzz's sign and axis say little."]}, "run_times": {"this_property": ["r²SCAN single point with electric field gradients, 2 runs (26 atoms, spin-polarised): 3.2 min (144 k-points) and 6.2 min (384 k-points) on 16 vCPUs (Intel Xeon).", "r²SCAN single point (26 atoms, 243 k-points, spin-polarised): 4.5 min on 16 vCPUs (Intel Xeon).", "Together these used 3.7 vCPU-hours."]}}